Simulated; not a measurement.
{"formula": "Ni2Mn3O8", "space_group": "Pmn2_1", "property": "magnetic ordering temperature, exchange couplings and magnons", "method": {"name": "r²SCAN linear response, with a classical Monte Carlo", "program": "The DFT code and UppASD 6.0.2"}, "notes": ["The spins are turned slightly, with all the electrons free to relax, and the energy is mapped on E = −Σ J e·e over pairs of unit vectors, so a positive J favours parallel spins.", "In a ferrimagnet the Curie–Weiss temperature describes only the susceptibility far above the transition, and says little about the transition itself.", "The response leaves out the U with which the crystal was relaxed.", "The Curie–Weiss temperature is much rougher than an ordering temperature, and can have the wrong sign where couplings compete.", "A coupling's neighbours are the number of such pairs that an atom of its first site has, on average.", "An element's sites are numbered as they come in the structure.", "The remaining notes are on the crystal's structure and ground state.", "In our tests on oxides, the gap in r²SCAN with a U missed measured ones by 0.5 eV on average, and was about as often too wide as too narrow.", "r²SCAN+U can choose the wrong magnetic order, or give one to a crystal that really has none."], "caution": "The crystal's structure or ground state is in some doubt; see the notes after the results.", "values": {"curie_temperature_K": 206, "mean_field_temperature_K": 316, "curie_weiss_temperature_K": -199, "model_keeps_the_order": true, "magnon_bandwidth_meV": 114, "spin_wave_stiffness_meV_Å2": 190, "exchange_stiffness_pJ_per_m": 2.9, "mean_spins_with_what_they_induce_μB": {"Ni1": 1.87, "Ni2": 1.92, "Mn1": 2.94, "Mn2": 2.93}, "chief_couplings": [{"pair": "Mn2–Mn2", "distance_Å": 2.73, "neighbours": 1, "spins": "parallel", "J_meV": 3.9}, {"pair": "Mn2–Mn2", "distance_Å": 2.97, "neighbours": 1, "spins": "parallel", "J_meV": 5.0}, {"pair": "Mn1–Mn2", "distance_Å": 2.83, "neighbours": 2, "spins": "parallel", "J_meV": 0.32}, {"pair": "Mn1–Mn2", "distance_Å": 2.89, "neighbours": 2, "spins": "parallel", "J_meV": 5.2}, {"pair": "Ni1–Mn2", "distance_Å": 3.09, "neighbours": 2, "spins": "opposed", "J_meV": -1.7}, {"pair": "Ni1–Mn2", "distance_Å": 3.41, "neighbours": 2, "spins": "opposed", "J_meV": -12.3}, {"pair": "Ni1–Mn2", "distance_Å": 3.48, "neighbours": 2, "spins": "opposed", "J_meV": -14.1}, {"pair": "Ni1–Mn1", "distance_Å": 3.23, "neighbours": 1, "spins": "opposed", "J_meV": -1.1}, {"pair": "Ni1–Mn1", "distance_Å": 3.51, "neighbours": 2, "spins": "opposed", "J_meV": -5.5}, {"pair": "Ni2–Mn2", "distance_Å": 3.28, "neighbours": 2, "spins": "opposed", "J_meV": -19.3}, {"pair": "Ni2–Mn2", "distance_Å": 3.38, "neighbours": 2, "spins": "opposed", "J_meV": -15.8}, {"pair": "Ni2–Mn1", "distance_Å": 3.35, "neighbours": 2, "spins": "opposed", "J_meV": -12.8}, {"pair": "Ni2–Mn1", "distance_Å": 3.54, "neighbours": 1, "spins": "opposed", "J_meV": -10.6}]}, "structure": {"cell": {"a": 5.698, "b": 4.888, "c": 9.315}, "sites": [["Ni", "2a", 0, 0.1868, 0], ["Ni", "2a", 0, 0.2104, 0.4096], ["Mn", "2a", 0, 0.7948, 0.7204], ["Mn", "4b", 0.2397, 0.6973, 0.2159], ["O", "2a", 0, 0.1227, 0.6129], ["O", "2a", 0, 0.4626, 0.8256], ["O", "2a", 0, 0.563, 0.3257], ["O", "2a", 0, 0.8381, 0.1065], ["O", "4b", 0.2263, -0.012, 0.8377], ["O", "4b", 0.235, 0.6244, 0.6099]], "relaxed_in": "r²SCAN+U (U = 2.4 eV on Ni and 1.7 eV on Mn)", "starting_structure": "a guess, made by putting other elements into another crystal's structure, and relaxing or resizing it with learned potentials"}, "ground_state": {"method": "r²SCAN+U", "program": "dft", "energy_above_hull_meV_per_atom": 35, "magnetic_order": "ferrimagnetic"}, "notes_on_the_results": {"notes": ["In this calculation it is an insulator.", "All of one atom's couplings add up to: Ni1 +64.8, Ni2 +110, Mn1 +61.2, Mn2 +79.0 meV. In such a sum each counts as positive where it favours this order. The model fades them out between 7 and 14 Å, and each sum is of the faded ones, though the chief couplings are given whole. In the model, parallel spins lie 72 meV per spin above this order, with the structure held.", "In the model this order is stable against every small turn, so no spiral, canting or other order lies lower.", "The magnons are from linear spin-wave theory without anisotropy. Their stiffness is the geometric mean of three principal values that run from 120 to 330 meV Å².", "The response is on a k-mesh of 90 points, with a smearing of 0.05 eV.", "With the same couplings, quantum spins that all had one S would have mean-field and Curie–Weiss temperatures (S + 1)/S times as large as these classical ones. But the model's moments differ in size, and if the real spins do too, no such factor holds.", "For Cr, Mn, Fe and Ni, r²SCAN's couplings are usually too strong (judging by Alaei et al., arXiv:2504.15764). Classical spins order too low, which partly hides that in the temperature.", "The remaining notes are on the crystal's structure and ground state.", "Another structure of this formula, one from OQMD in space group C2/m, lies 6 meV per atom below the crystal."]}, "run_times": {"this_property": ["r²SCAN single point (26 atoms, 72 k-points, spin-polarised, light settings): 24 s on 16 vCPUs (AMD EPYC).", "r²SCAN single point with exchange couplings (26 atoms, 90 k-points, spin-polarised): 61 min on 16 vCPUs (Intel Xeon).", "UppASD, classical Heisenberg Monte Carlo temperature scan with the model's ground state and spin waves (10 spins and 2,196 couplings per cell, supercells of some thousands of spins): 3.9 min on 2 vCPUs (AMD EPYC).", "Together these used 16 vCPU-hours."]}}